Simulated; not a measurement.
{"formula": "MgZn2MnS4", "space_group": "I-42m", "property": "orbital make-up of the electronic states", "method": {"name": "r²SCAN, with Löwdin's projections of the states", "program": "our DFT code", "known_error": "In our tests on 61 crystals, our DFT code and VASP agreed within 0.05 eV on a centre and 1 point on a share nine times in ten, but another choice of orbitals often changes a share by 10 to 60% of itself, and typically moves a centre by 0.1 eV, or by 0.3 for an early metal's d and 0.7 for a metal's p."}, "notes": ["Our DFT code projects the states on free atoms' orbitals, made orthogonal by Löwdin's method, and our own script averages over energy, so counts and shares are approximate.", "A shell's centre is the mean energy of the middle 80% of its filled states, over all its element's atoms, and its marks are the means around their 10% and 90% points. Its count includes its share of the bonds, so a formally empty shell has one too.", "In our tests against measurement (in arXiv:1505.05245 and arXiv:2007.11150), r²SCAN put the d states of Zn and Cd 1.6 to 3.2 eV too high.", "Energies are from the valence-band top, and states are counted down to −12 eV, or −17 for Zn 3d and S 3p. A shell may have gaps between its marks, so its centre is a mean and needn't be a level. Weight in a distant band can pull a mark far out, and the centre too.", "The shares of the highest filled and the lowest empty state are means over any states that are degenerate with them. Those within 0.3 eV can differ, since a flatter band nearby can outweigh that state.", "The rest of the states lies in shells that aren't named, such as most elements' outer s, or in no orbital, as between the atoms. At the lowest empty state it is so large that the named shells are a poor description. Most metals' empty p shells aren't projected on, so their neighbours' counts and shares take in part of that weight.", "The remaining notes are on the crystal's structure and ground state.", "r²SCAN can choose the wrong magnetic order, or give one to a crystal that really has none."], "caution": "The crystal's structure or ground state is in some doubt; see the notes after the results.", "values": {"filled_shells": {"Zn 3d": {"electrons_per_atom": 10.0, "centre_eV": -6.29, "lower_mark_eV": -6.5, "upper_mark_eV": -5.5}, "Mn 3d": {"electrons_per_atom": 5.3, "centre_eV": -2.25, "lower_mark_eV": -3.7, "upper_mark_eV": -0.4}, "S 3p": {"electrons_per_atom": 5.3, "centre_eV": -2.64, "lower_mark_eV": -5.0, "upper_mark_eV": -0.9}}, "shares_within_0.3_eV_of_the_valence_band_top_percent": {"S 3p": 64, "Mn 3d": 29, "Zn 3d": 2, "the rest": 4}, "shares_within_0.3_eV_of_the_conduction_band_bottom_percent": {"Mn 3d": 60, "S 3p": 4, "the rest": 35}, "shares_of_the_highest_filled_state_percent": {"S 3p": 69, "Mn 3d": 25, "Zn 3d": 3, "the rest": 3}, "shares_of_the_lowest_empty_state_percent": {"Mn 3d": 14, "S 3p": 3, "the rest": 83}}, "structure": {"cell": {"a": 5.488, "c": 11.092}, "sites": [["Mg", "2a", 0, 0, 0], ["Zn", "4d", 0, 0.5, 0.25], ["Mn", "2b", 0, 0, 0.5], ["S", "8i", 0.2477, 0.2477, 0.3694]], "relaxed_in": "r²SCAN", "starting_structure": "a calculated one from the Alexandria database"}, "ground_state": {"method": "r²SCAN", "program": "our DFT code", "energy_above_hull_meV_per_atom": 30, "magnetic_order": "antiferromagnetic"}, "notes_on_the_results": {"notes": ["The remaining notes are on the crystal's structure and ground state.", "Without a U, the gap in r²SCAN of a compound with moments on an open d shell can be several times too narrow."]}, "run_times": {"this_property": ["Our DFT code, r²SCAN single point with density of states (16 atoms, 5×5×5 k-mesh, 11×11×11 k-mesh for the density of states, spin-polarised): 1.9 min on 16 vCPUs (AMD EPYC)."]}}